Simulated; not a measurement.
{"formula": "Tl2SrGeO4", "space_group": "Pmn2_1", "property": "one free layer's structure and bands, and the energy to peel it off the crystal", "method": {"name": "r²SCAN+rVV10, with HSE06 for the gap that is marked so", "program": "dft", "known_error": "In our tests its exfoliation energies lay within the wide scatter of measurements for three crystals and 35% under the one measurement for a fourth, the gaps of 11 monolayers were on average a fifth narrower than tunnelling spectra give on a substrate (which itself narrows them), and the ionisation energies of three dichalcogenides were within 0.15 eV of the usual values on a substrate, so that with the narrow gaps their affinities came out 0.4 to 0.6 eV too large, while wide-gap BN's ionisation energy was 1.5 eV too small. Those tests were all without HSE06."}, "notes": ["The layer's other figures leave out spin–orbit coupling.", "The layer was relaxed with about 14 Å of vacuum between its images, keeping its symmetry, and wasn't tested for distortions or unstable vibrations. Its cell is converged to about 0.3% by its stress, with any steps made between relaxations in fixed cells.", "The space group and the ground state are the bulk crystal's, as are the sizes of the errors in the later notes, though their warnings about the method hold for the layer too.", "The remaining notes are on the crystal's structure and ground state.", "The gap in r²SCAN+rVV10 is typically 20 to 30% too narrow, by our tests."], "caution": "Some of these results are doubtful; see the notes after them.", "structure": {"free_layer": {"layer_group_in_its_standard_setting": "pm2_1n", "cell": {"a": 5.321, "b": 7.43, "gamma": 90.0}, "columns": ["element", "x", "y", "height_Å"], "atoms": [["Tl", 0.5048, 0.2533, -2.694], ["Tl", 0.5048, 0.7467, -2.694], ["Tl", 0.0048, 0.2467, 2.694], ["Tl", 0.0048, 0.7533, 2.694], ["Sr", 0.999, 0.0, -0.966], ["Sr", 0.499, 0.5, 0.966], ["Ge", 0.9843, 0.5, -0.989], ["Ge", 0.4843, 0.0, 0.989], ["O", 0.1086, 0.3015, -1.645], ["O", 0.1086, 0.6985, -1.645], ["O", 0.6541, 0.5, -1.268], ["O", 0.5263, 0.0, -0.787], ["O", 0.0263, 0.5, 0.787], ["O", 0.1541, 0.0, 1.268], ["O", 0.6086, 0.1985, 1.645], ["O", 0.6086, 0.8015, 1.645]], "relaxed_in": "r²SCAN+rVV10"}, "bulk_crystal": {"cell": {"a": 7.38, "b": 8.032, "c": 5.357}, "sites": [["Tl", "4b", 0.2486, 0.1642, 0], ["Sr", "2a", 0, 0.3851, 0.4918], ["Ge", "2a", 0, 0.6255, 0.98], ["O", "2a", 0, 0.4043, 0.0206], ["O", "2a", 0, 0.6616, 0.6527], ["O", "4b", 0.1999, 0.7053, 0.1064]], "relaxed_in": "r²SCAN+rVV10", "starting_structure": "a calculated one from the Alexandria database"}}, "values": {"exfoliation_energy_meV_per_Å2": 15.1, "exfoliation_energy_meV_per_atom": 37, "exfoliation_energy_from_a_better_stacking_meV_per_Å2": 25.2, "layer_band_gap_eV": 3.07, "layer_gap_is_direct": true, "layer_valence_top_at": "Γ", "layer_conduction_bottom_at": "Γ", "layer_band_gap_hse06_eV": 3.59, "layer_band_gap_with_spin_orbit_eV": 2.97, "layer_ionisation_energy_eV": 5.34, "layer_electron_affinity_eV": 2.27, "layer_magnetic_order": "none", "layer_thickness_between_outermost_nuclei_Å": 5.39, "layer_strain_when_freed_percent": {"least": -0.7, "greatest": 0.7}, "layer_spacing_in_the_crystal_Å": 8.03, "shortest_contact_between_layers_Å": 3.75}, "ground_state": {"method": "r²SCAN+rVV10", "program": "dft", "energy_above_hull_meV_per_atom": 67, "magnetic_order": "none"}, "notes_on_the_results": {"notes": ["By an estimate from runs of rigid layers, the crystal would gain 10.0 meV/Å² by sliding its layers to another stacking.", "Where the edges lie is less sure than the gap, since other valleys may come close.", "In HSE06, by the DFT code, at the same positions and without spin–orbit coupling, the layer's gap is 3.59 eV, direct or nearly so. The crystal's gap in HSE06 is 2.17 eV.", "In the DFT code's r²SCAN+rVV10, the layer's gap is 2.97 eV with spin–orbit coupling and 3.07 eV without.", "The shortest contact between the crystal's layers is Tl–O, which may be partly a chemical bond, unlike those in the van der Waals crystals of our tests."]}, "run_times": {"this_property": ["r²SCAN+rVV10 single point, 20 runs (16 atoms): from 21 s (15 k-points, cell with vacuum) to 61 s (60 k-points) on 4 vCPUs (Intel Xeon), summing to 13 min.", "r²SCAN+rVV10 single point, 17 runs (16 atoms, 60 k-points): 12 to 19 s each on 16 vCPUs (Intel Xeon), summing to 4.2 min.", "r²SCAN+rVV10 relaxation in a fixed cell, 4 runs (16 atoms, 15 k-points, cell with vacuum, 5 steps): 13 to 18 s each on 16 vCPUs (Intel Xeon), summing to 64 s.", "r²SCAN+rVV10 single point with band energies, 4 runs (16 atoms, 15 k-points, cell with vacuum): from 14 s (bands at 21 k-points) to 30 s (bands at 34 k-points) on 16 vCPUs (Intel Xeon), summing to 89 s.", "HSE06 single point with band energies (16 atoms, 8 k-points, bands at 4 k-points, cell with vacuum): 34 s on 32 vCPUs (Intel Xeon).", "HSE06 single point with band energies (16 atoms, 45 k-points, bands at 1 k-point): 33 s on 16 vCPUs (Intel Xeon).", "r²SCAN+rVV10+SOC single point with band energies, 2 runs (16 atoms, 12 k-points, cell with vacuum): 26 s (with a search for the band edges over many further k-points) and 32 s (bands at 12 k-points) on 16 vCPUs (Intel Xeon).", "Together these used 3.4 vCPU-hours."]}}